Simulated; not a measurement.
{"formula": "LaMn3Cr4O12", "space_group": "Im-3", "property": "band gap and magnetic moments under pressure", "method": {"name": "r²SCAN+U (U = 1.7 eV on Mn and 1 eV on Cr), from cells of slightly less and more volume with the shape and atoms relaxed, at 0 K", "program": "dft", "known_error": "In our tests of r²SCAN on nine mostly stiff crystals without moments, the gap's dE/d ln V was on average 1.0 eV from the measured one and its dE/dP 7 meV per GPa, though a soft crystal's error per GPa can be many times that, and those tests say nothing of a magnet's slopes."}, "notes": ["The remaining notes are on the crystal's structure and ground state.", "In our tests on oxides, the gap in r²SCAN with a U missed measured ones by 0.5 eV on average, and was about as often too wide as too narrow.", "r²SCAN+U can choose the wrong magnetic order, or give one to a crystal that really has none."], "structure": {"cell": {"a": 7.409}, "sites": [["La", "2a", 0, 0, 0], ["Mn", "6b", 0, 0.5, 0.5], ["Cr", "8c", 0.25, 0.25, 0.25], ["O", "24g", 0, 0.1772, 0.3098]], "relaxed_in": "r²SCAN+U (U = 1.7 eV on Mn and 1 eV on Cr)", "starting_structure": "a calculated one from the Materials Project"}, "values": {"gap_slope_with_pressure_meV_per_GPa": 6.7, "gap_slope_with_log_volume_eV": -1.46, "least_direct_gap_slope_with_log_volume_eV": -1.46, "log_moment_slope_with_log_volume": 0.28, "hydrostatic_bulk_modulus_GPa": 218}, "ground_state": {"method": "r²SCAN+U", "program": "dft", "energy_above_hull_meV_per_atom": 0, "band_gap_eV": 1.87, "magnetic_order": "antiferromagnetic"}, "notes_on_the_results": {"notes": ["With 2% less and more volume (steps of 0.02 in ln V), and the shape and atoms relaxed, in the same magnetic order, the pressure changes by +4.55 and −4.17 GPa, which is a bulk modulus of 218 GPa.", "The r²SCAN+U gap changes by +29 meV when squeezed and by −30 meV when stretched, so dE/d ln V is −1.46 eV and dE/dP is 6.7 meV per GPa.", "The gap stays direct, so the least direct gap has nearly the same slope.", "The integral of the spin density's size, which is 1.21 μB per atom, changes by −0.55% when squeezed and by +0.56% when stretched, so d ln m/d ln V is 0.28."]}, "run_times": {"this_property": ["r²SCAN+U relaxation in a fixed cell, 3 runs (40 atoms, 5×5×5 k-mesh, spin-polarised): from 27 s (1 step) to 67 s (4 steps) on 16 vCPUs (AMD EPYC), summing to 2.2 min.", "r²SCAN+U single point with band energies, 3 runs (40 atoms, 5×5×5 k-mesh, bands at 18 k-points, spin-polarised): 30 to 44 s each on 16 vCPUs (AMD EPYC), summing to 1.8 min.", "Together these used 63 vCPU-minutes."]}}